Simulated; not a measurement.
{"formula": "InGaCr2O6", "space_group": "R3", "property": "spontaneous polarisation and its reversal", "method": {"name": "r²SCAN+U (U = 1 eV on Cr), by the Berry phase along a path from a relaxed non-polar structure, at 0 K", "program": "The DFT code, with our own scripts for that structure, the path, the branch and the barrier", "known_error": "In our tests on 22 ferroelectric phases, the polarisation at 0 K was typically 28% from the one measured at finite temperature and usually too high, by half or more in all five with barriers under 5 meV per atom. At worst it was 6.6 times the measured one in SrBi₂Ta₂O₉ and 3.5 times in Sn₂P₂S₆, or 1.9 and 2.3 times other published values, which we took up only after seeing those misses. No measurement tests the barrier or the field."}, "notes": ["The polarisation is the change from the reference, a non-polar structure halfway to the reversed crystal, on the one branch that the Berry phase follows over 6 points of a path from there to the crystal, which are interpolated and not relaxed. It is the charge that this route carries, and one that moves other atoms, or turns whole molecules, can give another size or the opposite sign.", "The reference was relaxed with its symmetry held, and is given with its own axes, origin and order of sites.", "The shifts of the crystal's sites run from the reference to the crystal, and are measured from the mean of the O atoms.", "The reference is the top of the path. Another route could be easier.", "The ideal field comes from the path's steepest slope of the energy against the polarisation, with the whole crystal turning over at once. Real crystals switch at far lower fields, by moving the walls between domains, if they don't break down first.", "Of three far references that were found, DFT was given only the two that a learned potential, PET-OMat, chose after relaxing each itself. No value here is the potential's.", "References were sought only in the crystal's primitive cell. An antipolar order that needs a larger cell wasn't tried, and could lie far lower, even below the crystal.", "The remaining notes are on the crystal's structure and ground state.", "In our tests on oxides, the gap in r²SCAN with a U missed measured ones by 0.5 eV on average, and was about as often too wide as too narrow.", "r²SCAN+U can choose the wrong magnetic order, or give one to a crystal that really has none."], "caution": "Some of these results are doubtful; see the notes after them.", "values": {"spontaneous_polarisation_μC_per_cm2": 84.3, "switching_barrier_upper_bound_meV_per_atom": 102, "polar_well_depth_upper_bound_meV_per_atom": 102, "ideal_switching_field_upper_bound_MV_per_cm": 28.7, "its_components_along_the_axes_μC_per_cm2": {"c": -84.3}, "quanta_between_branches_μC_per_cm2": {"c": 211}, "shifts_along_the_polarisation_Å": {"In": 0.69, "Ga": 0.8, "Cr1": 0.2, "Cr2": 0.15, "O1": 0.03, "O2": -0.03}, "reference_band_gap_eV": 1.88, "reference_energy_above_the_crystal_meV_per_atom": 102, "reference_structure": {"space_group": "R32", "cell": {"a": 5.209, "c": 13.317}, "sites": [["In", "3a", 0, 0, 0], ["Ga", "3b", 0, 0, 0.5], ["Cr", "6c", 0, 0, 0.25], ["O", "9d", 0.6134, 0, 0], ["O", "9e", 0.3553, 0, 0.5]]}}, "structure": {"cell": {"a": 5.128, "c": 13.698}, "sites": [["In", "3a", 0, 0, 0], ["Ga", "3a", 0, 0, 0.4921], ["Cr", "3a", 0, 0, 0.2863], ["Cr", "3a", 0, 0, 0.7895], ["O", "9b", 0.0066, 0.3151, 0.8813], ["O", "9b", 0.0314, 0.7266, 0.3865]], "relaxed_in": "r²SCAN+U (U = 1 eV on Cr)", "starting_structure": "a calculated one from the Alexandria database"}, "ground_state": {"method": "r²SCAN+U", "program": "dft", "energy_above_hull_meV_per_atom": 45, "magnetic_order": "ferromagnetic"}, "notes_on_the_results": {"notes": ["The path has a gap at every point that was calculated.", "The search went on to far references, which take a large shear, or a shift of over 1.2 Å for some atom or 0.56 Å as a root mean square. Their paths' values are printed only for comparison, since a real crystal may well not switch by so long a route.", "A far one, in space group C2/m, lies 493 meV per atom above the crystal. Its unrelaxed path's barrier is 541 meV per atom, and it carries 21.2 μC/cm².", "A far one, in space group Fm-3m, lies 709 meV per atom above the crystal. It gives no polarisation, since it came out with no gap, or one under 0.15 eV, which in a magnet may be a failing of the calculation."]}, "run_times": {"this_property": ["r²SCAN+U relaxation, 2 runs (10 atoms, 108 k-points, spin-polarised): 15 s (6 steps) and 20 s (7 steps) on 4 vCPUs (AMD EPYC).", "r²SCAN+U relaxation, 7 runs (10 atoms, spin-polarised): from 7 s (1,024 k-points, 2 steps) to 22 s (392 k-points, 2 steps) on 16 vCPUs (AMD EPYC), summing to 94 s.", "r²SCAN+U single point (10 atoms, 7×7×7 k-mesh, spin-polarised): 18 s on 4 vCPUs (AMD EPYC).", "r²SCAN+U single point (10 atoms, 432 k-points, spin-polarised): 10 s on 16 vCPUs (AMD EPYC).", "r²SCAN+U single point with band energies, 3 runs (10 atoms, spin-polarised): from 12 s (7×7×7 k-mesh, bands at 66 k-points) to 29 s (392 k-points, bands at 594 k-points) on 16 vCPUs (AMD EPYC), summing to 57 s.", "r²SCAN+U single point with band energies (10 atoms, 7×7×7 k-mesh, bands at 8 k-points, spin-polarised): 14 s on 4 vCPUs (AMD EPYC).", "r²SCAN+U single point with Berry-phase polarisation, 6 runs (10 atoms, 7×7×7 k-mesh, spin-polarised): 18 to 26 s each on 4 vCPUs (AMD EPYC), summing to 2.5 min.", "r²SCAN+U single point with Berry-phase polarisation, 9 runs (10 atoms, 7×7×7 k-mesh, spin-polarised): 19 to 28 s each on 16 vCPUs (AMD EPYC), summing to 3.2 min.", "The learned potential PET-OMat, screening of polarisation-switching paths (10 atoms, 3 paths): 18 s on 4 vCPUs (AMD EPYC).", "Together these used 1.8 vCPU-hours."]}}